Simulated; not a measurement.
{"series": "exchange with a surface group, as the face changes (reaction: SiH₂Cl₂(g) + H* → SiHCl₂* + H₂(g); crystal: Ge; cover of the other sites: H; at a surface Ge atom)", "what_changes": "the face", "about": "These values are gathered from the members' own records, and the series may have further members that aren't given here. A pair of members is compared in the methods that have both. The methods disagree on it if two put it in opposite orders, each by more than any stated margin, and it's otherwise too close to tell if one is within that margin. Signs are counted likewise. A percentage is null where the mean size is within the margin. Agreement between methods doesn't show that they're right.", "quantities": [{"quantity": "the barrier from the lowest earlier minimum on the surface to the saddle, in eV", "methods_and_checks": ["Plane-wave PAW DFT on slabs in the DFT code, with no zero-point terms. A learned potential proposed the structures, r²SCAN+rVV10 converged them, and any other method is a single point on those. This sort of step hasn't been checked against measurements. Where 17 of our saddles' energies from the gas were set against experiments, mostly for small molecules on silicon and metals, r²SCAN+rVV10 was off by 0.38 eV on average (70% of their mean size), and too low in 16. On the same structures the error was 0.30 eV (55%) in rev-vdW-DF2, 0.28 eV (51%) in RPBE. RPBE has no dispersion term, so can put a state that dispersion binds, as it does a large adsorbed molecule, far too high. The methods' agreement is therefore also counted without it. A value “on a cluster” is a hybrid's on the slab, corrected to the named method on a cluster that is cut from it, and so isn't independent of that hybrid's."], "members": [{"member": "(001)-2×1", "note": "Its own record lists a doubt.", "r²SCAN+rVV10": 2.12, "CCSD(T) on a cluster": 2.51, "HSE06-D3(BJ)": 2.13, "rev-vdW-DF2": 2.03, "RPBE": 2.23, "ωB97M-V": 2.5}, {"member": "(110)", "r²SCAN+rVV10": 2.12, "CCSD(T) on a cluster": 2.52, "HSE06-D3(BJ)": 2.11, "rev-vdW-DF2": 2.05, "RPBE": 2.35, "ωB97M-V": 2.51}, {"member": "(111)", "r²SCAN+rVV10": 2.18, "CCSD(T) on a cluster": 2.58, "HSE06-D3(BJ)": 2.19, "rev-vdW-DF2": 2.1, "RPBE": 2.33, "ωB97M-V": 2.58}], "agreement": {"margin": 0.03, "all methods but CCSD(T) on a cluster and RPBE": {"on_each_member's_sign": {"agree": 3, "disagree": 0}, "on_each_pair's_order": {"agree": 2, "disagree": 0, "too_close_to_tell": 1}}, "all methods": {"on_each_member's_sign": {"agree": 3, "disagree": 0}, "on_each_pair's_order": {"agree": 1, "disagree": 0, "too_close_to_tell": 2}}, "HSE06-D3(BJ) against r²SCAN+rVV10": {"on_each_member's_sign": {"agree": 3, "disagree": 0}, "on_each_pair's_order": {"agree": 2, "disagree": 0, "too_close_to_tell": 1}, "mean_difference": 0.00333, "mean_absolute_difference_as_percent_of_the_mean_size": 0.5, "mean_absolute_difference_in_changes_between_members_as_percent_of_their_mean_size": 33.3}, "rev-vdW-DF2 against r²SCAN+rVV10": {"on_each_member's_sign": {"agree": 3, "disagree": 0}, "on_each_pair's_order": {"agree": 2, "disagree": 0, "too_close_to_tell": 1}, "mean_difference": -0.08, "mean_absolute_difference_as_percent_of_the_mean_size": 3.7, "mean_absolute_difference_in_changes_between_members_as_percent_of_their_mean_size": 33.3}, "ωB97M-V against r²SCAN+rVV10": {"on_each_member's_sign": {"agree": 3, "disagree": 0}, "on_each_pair's_order": {"agree": 2, "disagree": 0, "too_close_to_tell": 1}, "mean_difference": 0.39, "mean_absolute_difference_as_percent_of_the_mean_size": 18.2, "mean_absolute_difference_in_changes_between_members_as_percent_of_their_mean_size": 33.3}, "CCSD(T) on a cluster against r²SCAN+rVV10": {"on_each_member's_sign": {"agree": 3, "disagree": 0}, "on_each_pair's_order": {"agree": 2, "disagree": 0, "too_close_to_tell": 1}, "mean_difference": 0.397, "mean_absolute_difference_as_percent_of_the_mean_size": 18.5, "mean_absolute_difference_in_changes_between_members_as_percent_of_their_mean_size": 16.7}, "RPBE against r²SCAN+rVV10": {"on_each_member's_sign": {"agree": 3, "disagree": 0}, "on_each_pair's_order": {"agree": 1, "disagree": 0, "too_close_to_tell": 2}, "mean_difference": 0.163, "mean_absolute_difference_as_percent_of_the_mean_size": 7.6, "mean_absolute_difference_in_changes_between_members_as_percent_of_their_mean_size": 200.0}}}, {"quantity": "the largest rise on the whole way from the reactants to the products, any desorption included, in eV", "methods_and_checks": ["Plane-wave PAW DFT on slabs in the DFT code, with no zero-point terms. A learned potential proposed the structures, r²SCAN+rVV10 converged them, and any other method is a single point on those. This sort of step hasn't been checked against measurements. Where 17 of our saddles' energies from the gas were set against experiments, mostly for small molecules on silicon and metals, r²SCAN+rVV10 was off by 0.38 eV on average (70% of their mean size), and too low in 16. On the same structures the error was 0.30 eV (55%) in rev-vdW-DF2, 0.28 eV (51%) in RPBE. RPBE has no dispersion term, so can put a state that dispersion binds, as it does a large adsorbed molecule, far too high. The methods' agreement is therefore also counted without it. A value “on a cluster” is a hybrid's on the slab, corrected to the named method on a cluster that is cut from it, and so isn't independent of that hybrid's."], "members": [{"member": "(001)-2×1", "note": "Its own record lists a doubt.", "r²SCAN+rVV10": 2.12, "CCSD(T) on a cluster": 2.51, "HSE06-D3(BJ)": 2.13, "rev-vdW-DF2": 2.03, "RPBE": 2.48, "ωB97M-V": 2.5}, {"member": "(110)", "r²SCAN+rVV10": 2.12, "CCSD(T) on a cluster": 2.52, "HSE06-D3(BJ)": 2.11, "rev-vdW-DF2": 2.05, "RPBE": 2.48, "ωB97M-V": 2.51}, {"member": "(111)", "r²SCAN+rVV10": 2.18, "CCSD(T) on a cluster": 2.58, "HSE06-D3(BJ)": 2.19, "rev-vdW-DF2": 2.1, "RPBE": 2.54, "ωB97M-V": 2.58}], "agreement": {"margin": 0.03, "all methods but CCSD(T) on a cluster and RPBE": {"on_each_member's_sign": {"agree": 3, "disagree": 0}, "on_each_pair's_order": {"agree": 2, "disagree": 0, "too_close_to_tell": 1}}, "all methods": {"on_each_member's_sign": {"agree": 3, "disagree": 0}, "on_each_pair's_order": {"agree": 2, "disagree": 0, "too_close_to_tell": 1}}, "HSE06-D3(BJ) against r²SCAN+rVV10": {"on_each_member's_sign": {"agree": 3, "disagree": 0}, "on_each_pair's_order": {"agree": 2, "disagree": 0, "too_close_to_tell": 1}, "mean_difference": 0.00333, "mean_absolute_difference_as_percent_of_the_mean_size": 0.5, "mean_absolute_difference_in_changes_between_members_as_percent_of_their_mean_size": 33.3}, "rev-vdW-DF2 against r²SCAN+rVV10": {"on_each_member's_sign": {"agree": 3, "disagree": 0}, "on_each_pair's_order": {"agree": 2, "disagree": 0, "too_close_to_tell": 1}, "mean_difference": -0.08, "mean_absolute_difference_as_percent_of_the_mean_size": 3.7, "mean_absolute_difference_in_changes_between_members_as_percent_of_their_mean_size": 33.3}, "ωB97M-V against r²SCAN+rVV10": {"on_each_member's_sign": {"agree": 3, "disagree": 0}, "on_each_pair's_order": {"agree": 2, "disagree": 0, "too_close_to_tell": 1}, "mean_difference": 0.39, "mean_absolute_difference_as_percent_of_the_mean_size": 18.2, "mean_absolute_difference_in_changes_between_members_as_percent_of_their_mean_size": 33.3}, "CCSD(T) on a cluster against r²SCAN+rVV10": {"on_each_member's_sign": {"agree": 3, "disagree": 0}, "on_each_pair's_order": {"agree": 2, "disagree": 0, "too_close_to_tell": 1}, "mean_difference": 0.397, "mean_absolute_difference_as_percent_of_the_mean_size": 18.5, "mean_absolute_difference_in_changes_between_members_as_percent_of_their_mean_size": 16.7}, "RPBE against r²SCAN+rVV10": {"on_each_member's_sign": {"agree": 3, "disagree": 0}, "on_each_pair's_order": {"agree": 2, "disagree": 0, "too_close_to_tell": 1}, "mean_difference": 0.36, "mean_absolute_difference_as_percent_of_the_mean_size": 16.8, "mean_absolute_difference_in_changes_between_members_as_percent_of_their_mean_size": 0.0}}}, {"quantity": "the saddle's energy from the gas, in eV", "methods_and_checks": ["Plane-wave PAW DFT on slabs in the DFT code, with no zero-point terms. A learned potential proposed the structures, r²SCAN+rVV10 converged them, and any other method is a single point on those. This sort of step hasn't been checked against measurements. Where 17 of our saddles' energies from the gas were set against experiments, mostly for small molecules on silicon and metals, r²SCAN+rVV10 was off by 0.38 eV on average (70% of their mean size), and too low in 16. On the same structures the error was 0.30 eV (55%) in rev-vdW-DF2, 0.28 eV (51%) in RPBE. RPBE has no dispersion term, so can put a state that dispersion binds, as it does a large adsorbed molecule, far too high. The methods' agreement is therefore also counted without it. A value “on a cluster” is a hybrid's on the slab, corrected to the named method on a cluster that is cut from it, and so isn't independent of that hybrid's."], "members": [{"member": "(001)-2×1", "note": "Its own record lists a doubt.", "r²SCAN+rVV10": 1.85, "CCSD(T) on a cluster": 2.18, "HSE06-D3(BJ)": 1.74, "rev-vdW-DF2": 1.79, "RPBE": 2.48, "ωB97M-V": 2.15}, {"member": "(110)", "r²SCAN+rVV10": 1.89, "CCSD(T) on a cluster": 2.25, "HSE06-D3(BJ)": 1.77, "rev-vdW-DF2": 1.83, "RPBE": 2.48, "ωB97M-V": 2.23}, {"member": "(111)", "r²SCAN+rVV10": 1.97, "CCSD(T) on a cluster": 2.31, "HSE06-D3(BJ)": 1.84, "rev-vdW-DF2": 1.9, "RPBE": 2.54, "ωB97M-V": 2.3}], "agreement": {"margin": 0.03, "all methods but CCSD(T) on a cluster and RPBE": {"on_each_member's_sign": {"agree": 3, "disagree": 0}, "on_each_pair's_order": {"agree": 2, "disagree": 0, "too_close_to_tell": 1}}, "all methods": {"on_each_member's_sign": {"agree": 3, "disagree": 0}, "on_each_pair's_order": {"agree": 2, "disagree": 0, "too_close_to_tell": 1}}, "HSE06-D3(BJ) against r²SCAN+rVV10": {"on_each_member's_sign": {"agree": 3, "disagree": 0}, "on_each_pair's_order": {"agree": 2, "disagree": 0, "too_close_to_tell": 1}, "mean_difference": -0.12, "mean_absolute_difference_as_percent_of_the_mean_size": 6.3, "mean_absolute_difference_in_changes_between_members_as_percent_of_their_mean_size": 16.7}, "rev-vdW-DF2 against r²SCAN+rVV10": {"on_each_member's_sign": {"agree": 3, "disagree": 0}, "on_each_pair's_order": {"agree": 3, "disagree": 0}, "mean_difference": -0.0633, "mean_absolute_difference_as_percent_of_the_mean_size": 3.3, "mean_absolute_difference_in_changes_between_members_as_percent_of_their_mean_size": 8.3}, "ωB97M-V against r²SCAN+rVV10": {"on_each_member's_sign": {"agree": 3, "disagree": 0}, "on_each_pair's_order": {"agree": 3, "disagree": 0}, "mean_difference": 0.323, "mean_absolute_difference_as_percent_of_the_mean_size": 17.0, "mean_absolute_difference_in_changes_between_members_as_percent_of_their_mean_size": 33.3}, "CCSD(T) on a cluster against r²SCAN+rVV10": {"on_each_member's_sign": {"agree": 3, "disagree": 0}, "on_each_pair's_order": {"agree": 3, "disagree": 0}, "mean_difference": 0.343, "mean_absolute_difference_as_percent_of_the_mean_size": 18.0, "mean_absolute_difference_in_changes_between_members_as_percent_of_their_mean_size": 25.0}, "RPBE against r²SCAN+rVV10": {"on_each_member's_sign": {"agree": 3, "disagree": 0}, "on_each_pair's_order": {"agree": 2, "disagree": 0, "too_close_to_tell": 1}, "mean_difference": 0.597, "mean_absolute_difference_as_percent_of_the_mean_size": 31.3, "mean_absolute_difference_in_changes_between_members_as_percent_of_their_mean_size": 50.0}}}, {"quantity": "the adsorption energy, in eV", "methods_and_checks": ["Plane-wave PAW DFT on slabs in the DFT code, with no zero-point terms. A learned potential proposed the structures, r²SCAN+rVV10 converged them, and any other method is a single point on those. This sort of step hasn't been checked against measurements. Where 17 of our saddles' energies from the gas were set against experiments, mostly for small molecules on silicon and metals, r²SCAN+rVV10 was off by 0.38 eV on average (70% of their mean size), and too low in 16. On the same structures the error was 0.30 eV (55%) in rev-vdW-DF2, 0.28 eV (51%) in RPBE. RPBE has no dispersion term, so can put a state that dispersion binds, as it does a large adsorbed molecule, far too high. The methods' agreement is therefore also counted without it. A value “on a cluster” is a hybrid's on the slab, corrected to the named method on a cluster that is cut from it, and so isn't independent of that hybrid's."], "members": [{"member": "(001)-2×1", "note": "Its own record lists a doubt.", "r²SCAN+rVV10": -0.27, "CCSD(T) on a cluster": -0.33, "HSE06-D3(BJ)": -0.39, "rev-vdW-DF2": -0.24, "RPBE": 0.24, "ωB97M-V": -0.34}, {"member": "(110)", "r²SCAN+rVV10": -0.23, "CCSD(T) on a cluster": -0.27, "HSE06-D3(BJ)": -0.33, "rev-vdW-DF2": -0.22, "RPBE": 0.13, "ωB97M-V": -0.28}, {"member": "(111)", "r²SCAN+rVV10": -0.21, "CCSD(T) on a cluster": -0.27, "HSE06-D3(BJ)": -0.35, "rev-vdW-DF2": -0.2, "RPBE": 0.22, "ωB97M-V": -0.28}], "agreement": {"margin": 0.03, "all methods but CCSD(T) on a cluster and RPBE": {"on_each_member's_sign": {"agree": 3, "disagree": 0}, "on_each_pair's_order": {"agree": 1, "disagree": 0, "too_close_to_tell": 2}}, "all methods": {"on_each_member's_sign": {"agree": 0, "disagree": 3}, "on_each_pair's_order": {"agree": 0, "disagree": 1, "too_close_to_tell": 2}}, "HSE06-D3(BJ) against r²SCAN+rVV10": {"on_each_member's_sign": {"agree": 3, "disagree": 0}, "on_each_pair's_order": {"agree": 2, "disagree": 0, "too_close_to_tell": 1}, "mean_difference": -0.12, "mean_absolute_difference_as_percent_of_the_mean_size": 50.7, "mean_absolute_difference_in_changes_between_members_as_percent_of_their_mean_size": 66.7}, "rev-vdW-DF2 against r²SCAN+rVV10": {"on_each_member's_sign": {"agree": 3, "disagree": 0}, "on_each_pair's_order": {"agree": 1, "disagree": 0, "too_close_to_tell": 2}, "mean_difference": 0.0167, "mean_absolute_difference_as_percent_of_the_mean_size": 7.0, "mean_absolute_difference_in_changes_between_members_as_percent_of_their_mean_size": 33.3}, "ωB97M-V against r²SCAN+rVV10": {"on_each_member's_sign": {"agree": 3, "disagree": 0}, "on_each_pair's_order": {"agree": 2, "disagree": 0, "too_close_to_tell": 1}, "mean_difference": -0.0633, "mean_absolute_difference_as_percent_of_the_mean_size": 26.8, "mean_absolute_difference_in_changes_between_members_as_percent_of_their_mean_size": 33.3}, "CCSD(T) on a cluster against r²SCAN+rVV10": {"on_each_member's_sign": {"agree": 3, "disagree": 0}, "on_each_pair's_order": {"agree": 2, "disagree": 0, "too_close_to_tell": 1}, "mean_difference": -0.0533, "mean_absolute_difference_as_percent_of_the_mean_size": 22.5, "mean_absolute_difference_in_changes_between_members_as_percent_of_their_mean_size": 33.3}, "RPBE against r²SCAN+rVV10": {"on_each_member's_sign": {"agree": 0, "disagree": 3}, "on_each_pair's_order": {"agree": 0, "disagree": 1, "too_close_to_tell": 2}, "mean_difference": 0.433, "mean_absolute_difference_as_percent_of_the_mean_size": 183.1, "mean_absolute_difference_in_changes_between_members_as_percent_of_their_mean_size": 250.0}}}, {"quantity": "the reaction energy, in eV", "methods_and_checks": ["Plane-wave PAW DFT on slabs in the DFT code, with no zero-point terms. A learned potential proposed the structures, r²SCAN+rVV10 converged them, and any other method is a single point on those. This sort of step hasn't been checked against measurements. Where 17 of our saddles' energies from the gas were set against experiments, mostly for small molecules on silicon and metals, r²SCAN+rVV10 was off by 0.38 eV on average (70% of their mean size), and too low in 16. On the same structures the error was 0.30 eV (55%) in rev-vdW-DF2, 0.28 eV (51%) in RPBE. RPBE has no dispersion term, so can put a state that dispersion binds, as it does a large adsorbed molecule, far too high. The methods' agreement is therefore also counted without it. A value “on a cluster” is a hybrid's on the slab, corrected to the named method on a cluster that is cut from it, and so isn't independent of that hybrid's."], "members": [{"member": "(001)-2×1", "note": "Its own record lists a doubt.", "r²SCAN+rVV10": -0.43, "CCSD(T) on a cluster": -0.45, "HSE06-D3(BJ)": -0.59, "rev-vdW-DF2": -0.46, "RPBE": 0.05, "ωB97M-V": -0.42}, {"member": "(110)", "r²SCAN+rVV10": -0.35, "CCSD(T) on a cluster": -0.36, "HSE06-D3(BJ)": -0.5, "rev-vdW-DF2": -0.38, "RPBE": 0.16, "ωB97M-V": -0.33}, {"member": "(111)", "r²SCAN+rVV10": -0.39, "CCSD(T) on a cluster": -0.42, "HSE06-D3(BJ)": -0.57, "rev-vdW-DF2": -0.43, "RPBE": 0.09, "ωB97M-V": -0.38}], "agreement": {"margin": 0.03, "all methods but CCSD(T) on a cluster and RPBE": {"on_each_member's_sign": {"agree": 3, "disagree": 0}, "on_each_pair's_order": {"agree": 2, "disagree": 0, "too_close_to_tell": 1}}, "all methods": {"on_each_member's_sign": {"agree": 0, "disagree": 3}, "on_each_pair's_order": {"agree": 2, "disagree": 0, "too_close_to_tell": 1}}, "HSE06-D3(BJ) against r²SCAN+rVV10": {"on_each_member's_sign": {"agree": 3, "disagree": 0}, "on_each_pair's_order": {"agree": 2, "disagree": 0, "too_close_to_tell": 1}, "mean_difference": -0.163, "mean_absolute_difference_as_percent_of_the_mean_size": 41.9, "mean_absolute_difference_in_changes_between_members_as_percent_of_their_mean_size": 37.5}, "rev-vdW-DF2 against r²SCAN+rVV10": {"on_each_member's_sign": {"agree": 3, "disagree": 0}, "on_each_pair's_order": {"agree": 2, "disagree": 0, "too_close_to_tell": 1}, "mean_difference": -0.0333, "mean_absolute_difference_as_percent_of_the_mean_size": 8.5, "mean_absolute_difference_in_changes_between_members_as_percent_of_their_mean_size": 12.5}, "ωB97M-V against r²SCAN+rVV10": {"on_each_member's_sign": {"agree": 3, "disagree": 0}, "on_each_pair's_order": {"agree": 3, "disagree": 0}, "mean_difference": 0.0133, "mean_absolute_difference_as_percent_of_the_mean_size": 3.4, "mean_absolute_difference_in_changes_between_members_as_percent_of_their_mean_size": 12.5}, "CCSD(T) on a cluster against r²SCAN+rVV10": {"on_each_member's_sign": {"agree": 3, "disagree": 0}, "on_each_pair's_order": {"agree": 2, "disagree": 0, "too_close_to_tell": 1}, "mean_difference": -0.02, "mean_absolute_difference_as_percent_of_the_mean_size": 5.1, "mean_absolute_difference_in_changes_between_members_as_percent_of_their_mean_size": 25.0}, "RPBE against r²SCAN+rVV10": {"on_each_member's_sign": {"agree": 0, "disagree": 3}, "on_each_pair's_order": {"agree": 3, "disagree": 0}, "mean_difference": 0.49, "mean_absolute_difference_as_percent_of_the_mean_size": 125.6, "mean_absolute_difference_in_changes_between_members_as_percent_of_their_mean_size": 37.5}}}]}